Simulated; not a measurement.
{"material": "amorphous La₁O₁.₂₉N₀.₁₄ on GaN", "family": "amorphous insulators on GaN and silicon carbide", "design": {"channel": "GaN", "host": "La", "guest": null, "share": 0.3, "nitrogen": 0.1}, "what": "one periodic stack of partly crystallised La₁O₁.₂₉N₀.₁₄ and GaN(0001), with two interfaces", "formula": "Ga120La40H18N126O60", "method": "Quenched from the melt with the learned potential PET-MAD, and partly relaxed in r²SCAN with the channel's inner planes held. The barriers use this stack's line-up, HSE06 edges for the channel, and dielectric-dependent PBE0 edges for the vibrating glass. The channel is two mirrored halves, whose backs are capped with hydrogen and face each other across a gap.", "check_against_measurements": {"summary": "Barriers for holes were compared with 18 photoemission values from three groups, mostly of simple oxides on GaN. A change of insulator within one group's values was 0.63 eV off, against 1.03 eV for predicting no change, but among the metal oxides alone it was hardly better than predicting no change. Barriers for electrons failed the same check (1.6 eV off, no better than no change), and oxynitrides, the interface's own dipole and the other properties are unchecked.", "properties": {"barrier for holes": {"bar": "missed, with an error in a change of 0.63 eV, where 0.5 was allowed and predicting no change gives 1.03", "least_change_taken_as_resolved": "0.65 eV"}}, "failed": {"barrier for electrons": "an error in a change of 1.63 eV, against a bar of 0.50 and 1.60 for predicting no change"}}, "known_limit": "Against 12 measured cases on GaN and SiC, ten of this method's conduction edges were within about 0.8 eV, as often high as low. MgO's was about 3 eV too low, and that of an oxide of Al and Ti 1.5 eV too high. So a change in the barrier for electrons between insulators was no better than predicting none.", "caveats": ["By our own rule, a cell is partly crystallised if its cations' strongest Bragg peak is over half a perfect crystal's. Glassy ones have 0.15 to 0.4 of it, and some lie between.", "The hybrid's gaps of these glasses can miss those of real films by about 2 eV either way. Silica's is 9.9 eV against a measured 8.9 (Afanas'ev and Stesmans, 2000), and MgO's barriers on GaN are 2.3 eV for holes and 0.1 for electrons, against a measured 1.2 and 2.8 (Supardan and colleagues, 2019)."], "caution": "Some of these results are doubtful; see the notes after them.", "against_photoemission": "This very pair wasn't compared. In the check's La₂O₃ on GaN, the barrier for holes is 0.97 eV below one group's measured value. Nitrogen moves the valence edge, and this design may miss by another amount.", "quench_ps": 13.8, "partly_crystallised": true, "strongest_bragg_peak_of_the_cations": 0.517, "barriers_ev": {"electrons": 1.766, "holes": -1.002}, "r2scan_gap_at_one_k_point_ev": 0.797, "largest_force_left_ev_angstrom": 0.306, "structure_from_learned_potential": {"lattice_angstrom": [[9.567, 5.524, 0.0], [-9.567, 5.524, 0.0], [0.0, 0.0, 49.713]], "sites_fractional": [["Ga", 0.9939, 0.4842, 0.5655], ["Ga", 0.1707, 0.8359, 0.5666], ["Ga", 0.9922, 0.9956, 0.566], ["Ga", 0.1655, 0.3238, 0.5651], ["Ga", 0.3247, 0.6617, 0.5645], ["Ga", 0.35, 0.1672, 0.5644], ["Ga", 0.5035, 0.5138, 0.5671], ["Ga", 0.6645, 0.8518, 0.5634], ["Ga", 0.5175, 0.0015, 0.5622], ["Ga", 0.6672, 0.3389, 0.5549], ["Ga", 0.8376, 0.6686, 0.5666], ["Ga", 0.8132, 0.1461, 0.5633], ["N", 0.1561, 0.6601, 0.5529], ["N", 0.3424, 0.9965, 0.5521], ["N", 0.1724, 0.1587, 0.5534], ["N", 0.3293, 0.4961, 0.5525], ["N", 0.4897, 0.8235, 0.5495], ["N", 0.5021, 0.3442, 0.5511], ["N", 0.673, 0.6793, 0.5535], ["N", 0.8369, 0.9991, 0.5489], ["N", 0.6673, 0.1739, 0.5483], ["N", 0.8374, 0.5032, 0.5514], ["N", 0.0034, 0.8342, 0.553], ["N", 0.9923, 0.3176, 0.5526], ["Ga", 0.1656, 0.6665, 0.5129], ["Ga", 0.3337, 0.9986, 0.5124], ["Ga", 0.1665, 0.1649, 0.5131], ["Ga", 0.333, 0.4997, 0.5128], ["Ga", 0.4984, 0.831, 0.511], ["Ga", 0.4973, 0.3348, 0.5111], ["Ga", 0.6679, 0.6687, 0.5133], ["Ga", 0.8344, 0.9995, 0.5108], ["Ga", 0.667, 0.1659, 0.5096], ["Ga", 0.8371, 0.5037, 0.5113], ["Ga", 0.0007, 0.834, 0.5132], ["Ga", 0.9993, 0.3311, 0.5126], ["N", 0.0, 0.5, 0.4993], ["N", 0.1667, 0.8333, 0.4993], ["N", 0.0, 0.0, 0.4993], ["N", 0.1667, 0.3333, 0.4993], ["N", 0.3333, 0.6667, 0.4993], ["N", 0.3333, 0.1667, 0.4993], ["N", 0.5, 0.5, 0.4993], ["N", 0.6667, 0.8333, 0.4993], ["N", 0.5, 0.0, 0.4993], ["N", 0.6667, 0.3333, 0.4993], ["N", 0.8333, 0.6667, 0.4993], ["N", 0.8333, 0.1667, 0.4993], ["Ga", 0.0, 0.5, 0.4599], ["Ga", 0.1667, 0.8333, 0.4599], ["Ga", 0.0, 0.0, 0.4599], ["Ga", 0.1667, 0.3333, 0.4599], ["Ga", 0.3333, 0.6667, 0.4599], ["Ga", 0.3333, 0.1667, 0.4599], ["Ga", 0.5, 0.5, 0.4599], ["Ga", 0.6667, 0.8333, 0.4599], ["Ga", 0.5, 0.0, 0.4599], ["Ga", 0.6667, 0.3333, 0.4599], ["Ga", 0.8333, 0.6667, 0.4599], ["Ga", 0.8333, 0.1667, 0.4599], ["N", 0.1667, 0.6667, 0.447], ["N", 0.3333, 1.0, 0.447], ["N", 0.1667, 0.1667, 0.447], ["N", 0.3333, 0.5, 0.447], ["N", 0.5, 0.8333, 0.447], ["N", 0.5, 0.3333, 0.447], ["N", 0.6667, 0.6667, 0.447], ["N", 0.8333, 1.0, 0.447], ["N", 0.6667, 0.1667, 0.447], ["N", 0.8333, 0.5, 0.447], ["N", 0.0, 0.8333, 0.447], ["N", 1.0, 0.3333, 0.447], ["Ga", 0.1667, 0.6667, 0.4077], ["Ga", 0.3333, 1.0, 0.4077], ["Ga", 0.1667, 0.1667, 0.4077], ["Ga", 0.3333, 0.5, 0.4077], ["Ga", 0.5, 0.8333, 0.4077], ["Ga", 0.5, 0.3333, 0.4077], ["Ga", 0.6667, 0.6667, 0.4077], ["Ga", 0.8333, 1.0, 0.4077], ["Ga", 0.6667, 0.1667, 0.4077], ["Ga", 0.8333, 0.5, 0.4077], ["Ga", 0.0, 0.8333, 0.4077], ["Ga", 1.0, 0.3333, 0.4077], ["N", 0.0, 0.5, 0.3948], ["N", 0.1667, 0.8333, 0.3948], ["N", 0.0, 0.0, 0.3948], ["N", 0.1667, 0.3333, 0.3948], ["N", 0.3333, 0.6667, 0.3948], ["N", 0.3333, 0.1667, 0.3948], ["N", 0.5, 0.5, 0.3948], ["N", 0.6667, 0.8333, 0.3948], ["N", 0.5, 0.0, 0.3948], ["N", 0.6667, 0.3333, 0.3948], ["N", 0.8333, 0.6667, 0.3948], ["N", 0.8333, 0.1667, 0.3948], ["Ga", 0.0, 0.5, 0.3554], ["Ga", 0.1667, 0.8333, 0.3554], ["Ga", 0.0, 0.0, 0.3554], ["Ga", 0.1667, 0.3333, 0.3554], ["Ga", 0.3333, 0.6667, 0.3554], ["Ga", 0.3333, 0.1667, 0.3554], ["Ga", 0.5, 0.5, 0.3554], ["Ga", 0.6667, 0.8333, 0.3554], ["Ga", 0.5, 0.0, 0.3554], ["Ga", 0.6667, 0.3333, 0.3554], ["Ga", 0.8333, 0.6667, 0.3554], ["Ga", 0.8333, 0.1667, 0.3554], ["N", 0.1667, 0.6667, 0.3425], ["N", 0.3333, 1.0, 0.3425], ["N", 0.1667, 0.1667, 0.3425], ["N", 0.3333, 0.5, 0.3425], ["N", 0.5, 0.8333, 0.3425], ["N", 0.5, 0.3333, 0.3425], ["N", 0.6667, 0.6667, 0.3425], ["N", 0.8333, 1.0, 0.3425], ["N", 0.6667, 0.1667, 0.3425], ["N", 0.8333, 0.5, 0.3425], ["N", 0.0, 0.8333, 0.3425], ["N", 1.0, 0.3333, 0.3425], ["H", 0.3333, 1.0, 0.322], ["H", 0.1667, 0.1667, 0.322], ["H", 0.3333, 0.5, 0.322], ["H", 0.5, 0.8333, 0.322], ["H", 0.6667, 0.6667, 0.322], ["H", 0.6667, 0.1667, 0.322], ["H", 0.8333, 0.5, 0.322], ["H", 0.0, 0.8333, 0.322], ["H", 1.0, 0.3333, 0.322], ["Ga", 0.0005, 0.501, 0.0085], ["Ga", 0.175, 0.833, 0.9995], ["Ga", 0.0141, 0.0035, 0.9973], ["Ga", 0.1688, 0.3404, 0.9966], ["Ga", 0.3327, 0.6658, 0.0094], ["Ga", 0.3425, 0.1735, 0.0], ["Ga", 0.5009, 0.5089, 0.9986], ["Ga", 0.6698, 0.8332, 0.0076], ["Ga", 0.5005, 0.0009, 0.9987], ["Ga", 0.67, 0.3371, 0.9988], ["Ga", 0.8431, 0.677, 0.999], ["Ga", 0.8301, 0.1652, 0.9987], ["N", 0.1672, 0.6655, 0.0162], ["N", 0.3367, 0.002, 0.0129], ["N", 0.1719, 0.1751, 0.0113], ["N", 0.3328, 0.4988, 0.0138], ["N", 0.5017, 0.8341, 0.0137], ["N", 0.5077, 0.3452, 0.0125], ["N", 0.6718, 0.6678, 0.0136], ["N", 0.8397, 0.0011, 0.0115], ["N", 0.6672, 0.1682, 0.0125], ["N", 0.8356, 0.5058, 0.0129], ["N", 0.0102, 0.8387, 0.0127], ["N", 0.9993, 0.3317, 0.0124], ["Ga", 0.1661, 0.6683, 0.0552], ["Ga", 0.3337, 0.0007, 0.052], ["Ga", 0.1677, 0.1676, 0.0512], ["Ga", 0.3331, 0.4962, 0.0532], ["Ga", 0.5011, 0.8362, 0.0542], ["Ga", 0.501, 0.3345, 0.0518], ["Ga", 0.667, 0.6642, 0.0531], ["Ga", 0.8373, 0.0026, 0.0524], ["Ga", 0.6667, 0.1674, 0.0517], ["Ga", 0.8306, 0.5003, 0.0529], ["Ga", 0.0015, 0.8346, 0.0518], ["Ga", 0.0005, 0.3309, 0.0527], ["N", 0.0, 0.5, 0.0651], ["N", 0.1667, 0.8333, 0.0651], ["N", 0.0, 0.0, 0.0651], ["N", 0.1667, 0.3333, 0.0651], ["N", 0.3333, 0.6667, 0.0651], ["N", 0.3333, 0.1667, 0.0651], ["N", 0.5, 0.5, 0.0651], ["N", 0.6667, 0.8333, 0.0651], ["N", 0.5, 0.0, 0.0651], ["N", 0.6667, 0.3333, 0.0651], ["N", 0.8333, 0.6667, 0.0651], ["N", 0.8333, 0.1667, 0.0651], ["Ga", 0.0, 0.5, 0.1045], ["Ga", 0.1667, 0.8333, 0.1045], ["Ga", 0.0, 0.0, 0.1045], ["Ga", 0.1667, 0.3333, 0.1045], ["Ga", 0.3333, 0.6667, 0.1045], ["Ga", 0.3333, 0.1667, 0.1045], ["Ga", 0.5, 0.5, 0.1045], ["Ga", 0.6667, 0.8333, 0.1045], ["Ga", 0.5, 0.0, 0.1045], ["Ga", 0.6667, 0.3333, 0.1045], ["Ga", 0.8333, 0.6667, 0.1045], ["Ga", 0.8333, 0.1667, 0.1045], ["N", 0.1667, 0.6667, 0.1174], ["N", 0.3333, 1.0, 0.1174], ["N", 0.1667, 0.1667, 0.1174], ["N", 0.3333, 0.5, 0.1174], ["N", 0.5, 0.8333, 0.1174], ["N", 0.5, 0.3333, 0.1174], ["N", 0.6667, 0.6667, 0.1174], ["N", 0.8333, 1.0, 0.1174], ["N", 0.6667, 0.1667, 0.1174], ["N", 0.8333, 0.5, 0.1174], ["N", 0.0, 0.8333, 0.1174], ["N", 1.0, 0.3333, 0.1174], ["Ga", 0.1667, 0.6667, 0.1567], ["Ga", 0.3333, 1.0, 0.1567], ["Ga", 0.1667, 0.1667, 0.1567], ["Ga", 0.3333, 0.5, 0.1567], ["Ga", 0.5, 0.8333, 0.1567], ["Ga", 0.5, 0.3333, 0.1567], ["Ga", 0.6667, 0.6667, 0.1567], ["Ga", 0.8333, 1.0, 0.1567], ["Ga", 0.6667, 0.1667, 0.1567], ["Ga", 0.8333, 0.5, 0.1567], ["Ga", 0.0, 0.8333, 0.1567], ["Ga", 1.0, 0.3333, 0.1567], ["N", 0.0, 0.5, 0.1696], ["N", 0.1667, 0.8333, 0.1696], ["N", 0.0, 0.0, 0.1696], ["N", 0.1667, 0.3333, 0.1696], ["N", 0.3333, 0.6667, 0.1696], ["N", 0.3333, 0.1667, 0.1696], ["N", 0.5, 0.5, 0.1696], ["N", 0.6667, 0.8333, 0.1696], ["N", 0.5, 0.0, 0.1696], ["N", 0.6667, 0.3333, 0.1696], ["N", 0.8333, 0.6667, 0.1696], ["N", 0.8333, 0.1667, 0.1696], ["Ga", 0.0, 0.5, 0.209], ["Ga", 0.1667, 0.8333, 0.209], ["Ga", 0.0, 0.0, 0.209], ["Ga", 0.1667, 0.3333, 0.209], ["Ga", 0.3333, 0.6667, 0.209], ["Ga", 0.3333, 0.1667, 0.209], ["Ga", 0.5, 0.5, 0.209], ["Ga", 0.6667, 0.8333, 0.209], ["Ga", 0.5, 0.0, 0.209], ["Ga", 0.6667, 0.3333, 0.209], ["Ga", 0.8333, 0.6667, 0.209], ["Ga", 0.8333, 0.1667, 0.209], ["N", 0.1667, 0.6667, 0.2218], ["N", 0.3333, 1.0, 0.2218], ["N", 0.1667, 0.1667, 0.2218], ["N", 0.3333, 0.5, 0.2218], ["N", 0.5, 0.8333, 0.2218], ["N", 0.5, 0.3333, 0.2218], ["N", 0.6667, 0.6667, 0.2218], ["N", 0.8333, 1.0, 0.2218], ["N", 0.6667, 0.1667, 0.2218], ["N", 0.8333, 0.5, 0.2218], ["N", 0.0, 0.8333, 0.2218], ["N", 1.0, 0.3333, 0.2218], ["H", 0.3333, 1.0, 0.2424], ["H", 0.1667, 0.1667, 0.2424], ["H", 0.3333, 0.5, 0.2424], ["H", 0.5, 0.8333, 0.2424], ["H", 0.6667, 0.6667, 0.2424], ["H", 0.6667, 0.1667, 0.2424], ["H", 0.8333, 0.5, 0.2424], ["H", 0.0, 0.8333, 0.2424], ["H", 1.0, 0.3333, 0.2424], ["O", 0.5308, 0.9777, 0.7201], ["O", 0.433, 0.6377, 0.7622], ["O", 0.1894, 0.7711, 0.9667], ["La", 0.5752, 0.3845, 0.6246], ["O", 0.2447, 0.0592, 0.7166], ["O", 0.8332, 0.9575, 0.7643], ["La", 0.4351, 0.4262, 0.7489], ["O", 0.2245, 0.1872, 0.8776], ["O", 0.6794, 0.5786, 0.6534], ["La", 0.9958, 0.1427, 0.8713], ["La", 0.1987, 0.6216, 0.7575], ["La", 0.2592, 0.1767, 0.8093], ["O", 0.8976, 0.1859, 0.7098], ["O", 0.5007, 0.5668, 0.9637], ["La", 0.7493, 0.5509, 0.6958], ["O", 0.6863, 0.5681, 0.7654], ["O", 0.6339, 0.0236, 0.7896], ["O", 0.1744, 0.3824, 0.9608], ["O", 0.5331, 0.7874, 0.6466], ["La", 0.887, 0.7764, 0.7604], ["O", 0.1092, 0.3119, 0.6577], ["O", 0.9673, 0.4375, 0.6022], ["O", 0.0338, 0.006, 0.9603], ["O", 0.492, 0.4071, 0.7073], ["O", 0.8632, 0.7883, 0.8132], ["La", 0.8276, 0.9684, 0.937], ["La", 0.0367, 0.639, 0.6266], ["O", 0.7664, 0.0984, 0.8546], ["La", 0.3933, 0.0593, 0.7469], ["O", 0.2295, 0.2137, 0.7662], ["O", 0.8435, 0.9139, 0.8897], ["N", 0.7861, 0.3814, 0.7201], ["O", 0.356, 0.9122, 0.6635], ["O", 0.1233, 0.0221, 0.6633], ["La", 0.1197, 0.8528, 0.6908], ["N", 0.2155, 0.6509, 0.8227], ["La", 0.3126, 0.4948, 0.6295], ["La", 0.2309, 0.2015, 0.933], ["La", 0.2921, 0.0134, 0.8737], ["La", 0.5889, 0.8786, 0.7549], ["O", 0.132, 0.6003, 0.9203], ["O", 0.3803, 0.1944, 0.9644], ["O", 0.9543, 0.9938, 0.6029], ["O", 0.9067, 0.7642, 0.7154], ["O", 0.2006, 0.6883, 0.714], ["N", 0.3581, 0.409, 0.8247], ["La", 0.9631, 0.3546, 0.9348], ["La", 0.0463, 0.443, 0.6882], ["O", 0.7602, 0.2714, 0.9067], ["O", 0.0994, 0.8037, 0.8774], ["La", 0.7964, 0.3221, 0.8634], ["O", 0.8416, 0.6283, 0.9095], ["O", 0.27, 0.0114, 0.9197], ["O", 0.2627, 0.9727, 0.8245], ["La", 0.8516, 0.7137, 0.8688], ["La", 0.5892, 0.6022, 0.8127], ["La", 0.399, 0.7659, 0.6862], ["La", 0.1854, 0.0868, 0.6212], ["O", 0.047, 0.1566, 0.823], ["O", 0.9197, 0.5539, 0.8483], ["O", 0.1579, 0.3043, 0.6022], ["La", 0.4237, 0.8741, 0.8172], ["O", 0.3138, 0.6755, 0.6014], ["La", 0.8047, 0.9902, 0.8122], ["O", 0.0352, 0.3775, 0.8635], ["La", 0.0654, 0.7815, 0.932], ["O", 0.3759, 0.606, 0.8936], ["O", 0.3682, 0.3091, 0.6458], ["O", 0.9704, 0.6231, 0.6706], ["N", 0.6614, 0.0047, 0.5901], ["O", 0.6926, 0.3497, 0.9621], ["La", 0.3759, 0.6683, 0.9386], ["O", 0.8372, 0.2963, 0.6575], ["N", 0.5945, 0.7982, 0.8302], ["O", 0.4707, 0.3338, 0.9127], ["La", 0.7746, 0.3967, 0.7647], ["O", 0.8454, 0.6489, 0.6035], ["La", 0.0258, 0.2038, 0.7467], ["La", 0.7082, 0.1752, 0.6951], ["O", 0.1876, 0.8592, 0.6043], ["O", 0.8487, 0.695, 0.9629], ["La", 0.0539, 0.7304, 0.817], ["O", 0.1999, 0.3853, 0.7202], ["La", 0.1805, 0.6322, 0.8736], ["La", 0.9385, 0.2295, 0.6253], ["O", 0.4049, 0.8811, 0.8685], ["O", 0.4089, 0.1736, 0.5999], ["La", 0.5276, 0.1453, 0.936], ["O", 0.5265, 0.2644, 0.7677], ["O", 0.0049, 0.1851, 0.9174], ["O", 0.9912, 0.6381, 0.7735], ["O", 0.3484, 0.8554, 0.7699], ["La", 0.4317, 0.8935, 0.6214], ["La", 0.1441, 0.4149, 0.8168], ["La", 0.5996, 0.8588, 0.8765], ["O", 0.0249, 0.3764, 0.7741], ["La", 0.2597, 0.2476, 0.6874], ["O", 0.8357, 0.1574, 0.9622], ["La", 0.7129, 0.7479, 0.6248], ["La", 0.408, 0.4265, 0.8733], ["N", 0.5268, 0.5407, 0.6046], ["La", 0.6582, 0.5167, 0.9377], ["O", 0.5054, 0.9752, 0.9631], ["O", 0.2213, 0.602, 0.6586], ["O", 0.6296, 0.5425, 0.8564], ["O", 0.5933, 0.8279, 0.9248]]}, "structure_after_r2scan": {"lattice_angstrom": [[9.567, 5.524, 0.0], [-9.567, 5.524, 0.0], [0.0, 0.0, 49.713]], "sites_fractional": [["Ga", 0.9939, 0.4851, 0.5656], ["Ga", 0.1693, 0.8326, 0.567], ["Ga", 0.9915, 0.9961, 0.5657], ["Ga", 0.1651, 0.3242, 0.5655], ["Ga", 0.3251, 0.659, 0.5636], ["Ga", 0.3465, 0.165, 0.5641], ["Ga", 0.5014, 0.5083, 0.568], ["Ga", 0.6634, 0.8512, 0.5639], ["Ga", 0.5157, 0.0003, 0.5624], ["Ga", 0.6666, 0.3385, 0.5558], ["Ga", 0.8362, 0.6696, 0.5666], ["Ga", 0.8121, 0.1451, 0.5633], ["N", 0.1563, 0.6592, 0.5525], ["N", 0.3402, 0.9943, 0.552], ["N", 0.1709, 0.1588, 0.553], ["N", 0.3296, 0.4937, 0.5519], ["N", 0.4896, 0.8234, 0.5492], ["N", 0.5008, 0.3409, 0.5509], ["N", 0.67, 0.6772, 0.5537], ["N", 0.8351, 0.9978, 0.5488], ["N", 0.6663, 0.1734, 0.5485], ["N", 0.8362, 0.5033, 0.5515], ["N", 0.0034, 0.8344, 0.5529], ["N", 0.9916, 0.3177, 0.5525], ["Ga", 0.1654, 0.6665, 0.5131], ["Ga", 0.3335, 0.9981, 0.5127], ["Ga", 0.1664, 0.1652, 0.5133], ["Ga", 0.3331, 0.4991, 0.5129], ["Ga", 0.4986, 0.8311, 0.5111], ["Ga", 0.4975, 0.3347, 0.5115], ["Ga", 0.6673, 0.6687, 0.5137], ["Ga", 0.8341, 0.9993, 0.511], ["Ga", 0.6669, 0.1661, 0.51], ["Ga", 0.8368, 0.5036, 0.5117], ["Ga", 0.0009, 0.834, 0.5134], ["Ga", 0.9992, 0.331, 0.513], ["N", 0.0, 0.5, 0.4993], ["N", 0.1667, 0.8333, 0.4993], ["N", 0.0, 0.0, 0.4993], ["N", 0.1667, 0.3333, 0.4993], ["N", 0.3333, 0.6667, 0.4993], ["N", 0.3333, 0.1667, 0.4993], ["N", 0.5, 0.5, 0.4993], ["N", 0.6667, 0.8333, 0.4993], ["N", 0.5, 0.0, 0.4993], ["N", 0.6667, 0.3333, 0.4993], ["N", 0.8333, 0.6667, 0.4993], ["N", 0.8333, 0.1667, 0.4993], ["Ga", 0.0, 0.5, 0.4599], ["Ga", 0.1667, 0.8333, 0.4599], ["Ga", 0.0, 0.0, 0.4599], ["Ga", 0.1667, 0.3333, 0.4599], ["Ga", 0.3333, 0.6667, 0.4599], ["Ga", 0.3333, 0.1667, 0.4599], ["Ga", 0.5, 0.5, 0.4599], ["Ga", 0.6667, 0.8333, 0.4599], ["Ga", 0.5, 0.0, 0.4599], ["Ga", 0.6667, 0.3333, 0.4599], ["Ga", 0.8333, 0.6667, 0.4599], ["Ga", 0.8333, 0.1667, 0.4599], ["N", 0.1667, 0.6667, 0.447], ["N", 0.3333, 1.0, 0.447], ["N", 0.1667, 0.1667, 0.447], ["N", 0.3333, 0.5, 0.447], ["N", 0.5, 0.8333, 0.447], ["N", 0.5, 0.3333, 0.447], ["N", 0.6667, 0.6667, 0.447], ["N", 0.8333, 1.0, 0.447], ["N", 0.6667, 0.1667, 0.447], ["N", 0.8333, 0.5, 0.447], ["N", 0.0, 0.8333, 0.447], ["N", 1.0, 0.3333, 0.447], ["Ga", 0.1667, 0.6667, 0.4077], ["Ga", 0.3333, 1.0, 0.4077], ["Ga", 0.1667, 0.1667, 0.4077], ["Ga", 0.3333, 0.5, 0.4077], ["Ga", 0.5, 0.8333, 0.4077], ["Ga", 0.5, 0.3333, 0.4077], ["Ga", 0.6667, 0.6667, 0.4077], ["Ga", 0.8333, 1.0, 0.4077], ["Ga", 0.6667, 0.1667, 0.4077], ["Ga", 0.8333, 0.5, 0.4077], ["Ga", 0.0, 0.8333, 0.4077], ["Ga", 1.0, 0.3333, 0.4077], ["N", 0.0, 0.5, 0.3948], ["N", 0.1667, 0.8333, 0.3948], ["N", 0.0, 0.0, 0.3948], ["N", 0.1667, 0.3333, 0.3948], ["N", 0.3333, 0.6667, 0.3948], ["N", 0.3333, 0.1667, 0.3948], ["N", 0.5, 0.5, 0.3948], ["N", 0.6667, 0.8333, 0.3948], ["N", 0.5, 0.0, 0.3948], ["N", 0.6667, 0.3333, 0.3948], ["N", 0.8333, 0.6667, 0.3948], ["N", 0.8333, 0.1667, 0.3948], ["Ga", 0.0, 0.5, 0.3554], ["Ga", 0.1667, 0.8333, 0.3554], ["Ga", 0.0, 0.0, 0.3554], ["Ga", 0.1667, 0.3333, 0.3554], ["Ga", 0.3333, 0.6667, 0.3554], ["Ga", 0.3333, 0.1667, 0.3554], ["Ga", 0.5, 0.5, 0.3554], ["Ga", 0.6667, 0.8333, 0.3554], ["Ga", 0.5, 0.0, 0.3554], ["Ga", 0.6667, 0.3333, 0.3554], ["Ga", 0.8333, 0.6667, 0.3554], ["Ga", 0.8333, 0.1667, 0.3554], ["N", 0.1667, 0.6667, 0.3425], ["N", 0.3333, 1.0, 0.3425], ["N", 0.1667, 0.1667, 0.3425], ["N", 0.3333, 0.5, 0.3425], ["N", 0.5, 0.8333, 0.3425], ["N", 0.5, 0.3333, 0.3425], ["N", 0.6667, 0.6667, 0.3425], ["N", 0.8333, 1.0, 0.3425], ["N", 0.6667, 0.1667, 0.3425], ["N", 0.8333, 0.5, 0.3425], ["N", 0.0, 0.8333, 0.3425], ["N", 1.0, 0.3333, 0.3425], ["H", 0.3333, 1.0, 0.322], ["H", 0.1667, 0.1667, 0.322], ["H", 0.3333, 0.5, 0.322], ["H", 0.5, 0.8333, 0.322], ["H", 0.6667, 0.6667, 0.322], ["H", 0.6667, 0.1667, 0.322], ["H", 0.8333, 0.5, 0.322], ["H", 0.0, 0.8333, 0.322], ["H", 1.0, 0.3333, 0.322], ["Ga", 0.0024, 0.503, 0.0066], ["Ga", 0.1725, 0.8282, 0.999], ["Ga", 0.0102, 0.9994, 0.9965], ["Ga", 0.1672, 0.3367, 0.996], ["Ga", 0.3313, 0.6653, 0.0078], ["Ga", 0.3408, 0.1709, 0.999], ["Ga", 0.4995, 0.5084, 0.9978], ["Ga", 0.668, 0.8309, 0.0067], ["Ga", 0.4987, 0.9979, 0.9988], ["Ga", 0.6684, 0.3335, 0.9984], ["Ga", 0.8409, 0.6728, 0.9984], ["Ga", 0.8279, 0.1624, 0.9982], ["N", 0.1676, 0.6646, 0.0169], ["N", 0.3338, 0.9991, 0.0126], ["N", 0.1697, 0.1713, 0.011], ["N", 0.3313, 0.4979, 0.0132], ["N", 0.5009, 0.8319, 0.0142], ["N", 0.5059, 0.3434, 0.0121], ["N", 0.6709, 0.6662, 0.0134], ["N", 0.8382, 0.9989, 0.0118], ["N", 0.6652, 0.1654, 0.0127], ["N", 0.8349, 0.5027, 0.0128], ["N", 0.0079, 0.8353, 0.0123], ["N", 0.9982, 0.3314, 0.0119], ["Ga", 0.1661, 0.6678, 0.055], ["Ga", 0.333, 0.0002, 0.0515], ["Ga", 0.1673, 0.1671, 0.0506], ["Ga", 0.3328, 0.4966, 0.0525], ["Ga", 0.5006, 0.8354, 0.0539], ["Ga", 0.5008, 0.3345, 0.0512], ["Ga", 0.6671, 0.6642, 0.0526], ["Ga", 0.8369, 0.002, 0.052], ["Ga", 0.6664, 0.167, 0.0515], ["Ga", 0.8312, 0.5001, 0.0523], ["Ga", 0.0013, 0.8342, 0.0512], ["Ga", 0.0004, 0.3314, 0.0519], ["N", 0.0, 0.5, 0.0651], ["N", 0.1667, 0.8333, 0.0651], ["N", 0.0, 0.0, 0.0651], ["N", 0.1667, 0.3333, 0.0651], ["N", 0.3333, 0.6667, 0.0651], ["N", 0.3333, 0.1667, 0.0651], ["N", 0.5, 0.5, 0.0651], ["N", 0.6667, 0.8333, 0.0651], ["N", 0.5, 0.0, 0.0651], ["N", 0.6667, 0.3333, 0.0651], ["N", 0.8333, 0.6667, 0.0651], ["N", 0.8333, 0.1667, 0.0651], ["Ga", 0.0, 0.5, 0.1045], ["Ga", 0.1667, 0.8333, 0.1045], ["Ga", 0.0, 0.0, 0.1045], ["Ga", 0.1667, 0.3333, 0.1045], ["Ga", 0.3333, 0.6667, 0.1045], ["Ga", 0.3333, 0.1667, 0.1045], ["Ga", 0.5, 0.5, 0.1045], ["Ga", 0.6667, 0.8333, 0.1045], ["Ga", 0.5, 0.0, 0.1045], ["Ga", 0.6667, 0.3333, 0.1045], ["Ga", 0.8333, 0.6667, 0.1045], ["Ga", 0.8333, 0.1667, 0.1045], ["N", 0.1667, 0.6667, 0.1174], ["N", 0.3333, 1.0, 0.1174], ["N", 0.1667, 0.1667, 0.1174], ["N", 0.3333, 0.5, 0.1174], ["N", 0.5, 0.8333, 0.1174], ["N", 0.5, 0.3333, 0.1174], ["N", 0.6667, 0.6667, 0.1174], ["N", 0.8333, 1.0, 0.1174], ["N", 0.6667, 0.1667, 0.1174], ["N", 0.8333, 0.5, 0.1174], ["N", 0.0, 0.8333, 0.1174], ["N", 1.0, 0.3333, 0.1174], ["Ga", 0.1667, 0.6667, 0.1567], ["Ga", 0.3333, 1.0, 0.1567], ["Ga", 0.1667, 0.1667, 0.1567], ["Ga", 0.3333, 0.5, 0.1567], ["Ga", 0.5, 0.8333, 0.1567], ["Ga", 0.5, 0.3333, 0.1567], ["Ga", 0.6667, 0.6667, 0.1567], ["Ga", 0.8333, 1.0, 0.1567], ["Ga", 0.6667, 0.1667, 0.1567], ["Ga", 0.8333, 0.5, 0.1567], ["Ga", 0.0, 0.8333, 0.1567], ["Ga", 1.0, 0.3333, 0.1567], ["N", 0.0, 0.5, 0.1696], ["N", 0.1667, 0.8333, 0.1696], ["N", 0.0, 0.0, 0.1696], ["N", 0.1667, 0.3333, 0.1696], ["N", 0.3333, 0.6667, 0.1696], ["N", 0.3333, 0.1667, 0.1696], ["N", 0.5, 0.5, 0.1696], ["N", 0.6667, 0.8333, 0.1696], ["N", 0.5, 0.0, 0.1696], ["N", 0.6667, 0.3333, 0.1696], ["N", 0.8333, 0.6667, 0.1696], ["N", 0.8333, 0.1667, 0.1696], ["Ga", 0.0, 0.5, 0.209], ["Ga", 0.1667, 0.8333, 0.209], ["Ga", 0.0, 0.0, 0.209], ["Ga", 0.1667, 0.3333, 0.209], ["Ga", 0.3333, 0.6667, 0.209], ["Ga", 0.3333, 0.1667, 0.209], ["Ga", 0.5, 0.5, 0.209], ["Ga", 0.6667, 0.8333, 0.209], ["Ga", 0.5, 0.0, 0.209], ["Ga", 0.6667, 0.3333, 0.209], ["Ga", 0.8333, 0.6667, 0.209], ["Ga", 0.8333, 0.1667, 0.209], ["N", 0.1667, 0.6667, 0.2218], ["N", 0.3333, 1.0, 0.2218], ["N", 0.1667, 0.1667, 0.2218], ["N", 0.3333, 0.5, 0.2218], ["N", 0.5, 0.8333, 0.2218], ["N", 0.5, 0.3333, 0.2218], ["N", 0.6667, 0.6667, 0.2218], ["N", 0.8333, 1.0, 0.2218], ["N", 0.6667, 0.1667, 0.2218], ["N", 0.8333, 0.5, 0.2218], ["N", 0.0, 0.8333, 0.2218], ["N", 1.0, 0.3333, 0.2218], ["H", 0.3333, 1.0, 0.2424], ["H", 0.1667, 0.1667, 0.2424], ["H", 0.3333, 0.5, 0.2424], ["H", 0.5, 0.8333, 0.2424], ["H", 0.6667, 0.6667, 0.2424], ["H", 0.6667, 0.1667, 0.2424], ["H", 0.8333, 0.5, 0.2424], ["H", 0.0, 0.8333, 0.2424], ["H", 1.0, 0.3333, 0.2424], ["O", 0.5247, 0.9507, 0.7187], ["O", 0.3949, 0.6209, 0.7658], ["O", 0.1756, 0.7465, 0.9675], ["La", 0.5537, 0.3557, 0.628], ["O", 0.2125, 0.0449, 0.7195], ["O", 0.8092, 0.951, 0.7626], ["La", 0.3966, 0.417, 0.7505], ["O", 0.2079, 0.165, 0.8809], ["O", 0.6557, 0.5522, 0.6551], ["La", 0.9841, 0.1256, 0.8698], ["La", 0.169, 0.6079, 0.7548], ["La", 0.254, 0.1652, 0.8057], ["O", 0.8949, 0.1812, 0.7032], ["O", 0.5035, 0.5721, 0.9634], ["La", 0.7002, 0.5156, 0.6991], ["O", 0.6507, 0.5486, 0.7623], ["O", 0.6119, 0.041, 0.785], ["O", 0.1697, 0.3718, 0.9602], ["O", 0.5124, 0.7506, 0.646], ["La", 0.8518, 0.7594, 0.7611], ["O", 0.1054, 0.3218, 0.6578], ["O", 0.963, 0.4381, 0.6017], ["O", 0.0212, 0.9941, 0.9598], ["O", 0.4408, 0.3919, 0.7069], ["O", 0.8338, 0.764, 0.8109], ["La", 0.8102, 0.9569, 0.9346], ["La", 0.0184, 0.6309, 0.6287], ["O", 0.7523, 0.0823, 0.8533], ["La", 0.3944, 0.0546, 0.7431], ["O", 0.1832, 0.2482, 0.7699], ["O", 0.8293, 0.8963, 0.8889], ["N", 0.7169, 0.3267, 0.7224], ["O", 0.4388, 0.9617, 0.663], ["O", 0.1048, 0.9989, 0.6635], ["La", 0.0684, 0.8275, 0.6954], ["N", 0.1876, 0.6291, 0.8213], ["La", 0.3103, 0.4966, 0.631], ["La", 0.2157, 0.176, 0.9318], ["La", 0.2726, 0.9892, 0.8729], ["La", 0.5623, 0.8609, 0.7573], ["O", 0.1213, 0.5857, 0.9203], ["O", 0.3769, 0.1896, 0.9635], ["O", 0.9547, 0.9995, 0.6021], ["O", 0.853, 0.7372, 0.7151], ["O", 0.1826, 0.7003, 0.7121], ["N", 0.349, 0.3875, 0.8259], ["La", 0.9545, 0.3406, 0.9341], ["La", 0.0286, 0.4421, 0.6873], ["O", 0.7444, 0.2485, 0.9081], ["O", 0.0844, 0.7774, 0.8782], ["La", 0.7869, 0.3021, 0.864], ["O", 0.8272, 0.603, 0.9087], ["O", 0.2609, 0.9882, 0.9199], ["O", 0.229, 0.9509, 0.8251], ["La", 0.8387, 0.6979, 0.8687], ["La", 0.5695, 0.6012, 0.8124], ["La", 0.3874, 0.7678, 0.6862], ["La", 0.1769, 0.0717, 0.6219], ["O", 0.0297, 0.1417, 0.8228], ["O", 0.8638, 0.5214, 0.8445], ["O", 0.1572, 0.3081, 0.6022], ["La", 0.3917, 0.8597, 0.8146], ["O", 0.3197, 0.6657, 0.6], ["La", 0.7846, 0.0028, 0.8095], ["O", 0.0226, 0.3628, 0.863], ["La", 0.0528, 0.7576, 0.931], ["O", 0.3595, 0.5891, 0.8932], ["O", 0.3435, 0.2786, 0.6474], ["O", 0.9403, 0.6056, 0.6727], ["N", 0.6586, 0.0027, 0.59], ["O", 0.6883, 0.3376, 0.962], ["La", 0.3657, 0.6647, 0.9371], ["O", 0.8166, 0.2907, 0.6542], ["N", 0.5737, 0.804, 0.8224], ["O", 0.4703, 0.3179, 0.9107], ["La", 0.7362, 0.3688, 0.7667], ["O", 0.8466, 0.6566, 0.6032], ["La", 0.9793, 0.2017, 0.7465], ["La", 0.6868, 0.1476, 0.6914], ["O", 0.1844, 0.8507, 0.6046], ["O", 0.8419, 0.6791, 0.9623], ["La", 0.0211, 0.6994, 0.8148], ["O", 0.157, 0.4145, 0.7238], ["La", 0.1727, 0.6149, 0.8717], ["La", 0.9342, 0.2292, 0.625], ["O", 0.3865, 0.8571, 0.8653], ["O", 0.4008, 0.1654, 0.5993], ["La", 0.5226, 0.1274, 0.9349], ["O", 0.453, 0.2362, 0.7723], ["O", 0.991, 0.1692, 0.9168], ["O", 0.9604, 0.6218, 0.7706], ["O", 0.3196, 0.849, 0.7668], ["La", 0.4324, 0.8819, 0.6213], ["La", 0.1312, 0.3932, 0.813], ["La", 0.5804, 0.8217, 0.8722], ["O", 0.9574, 0.3482, 0.7768], ["La", 0.2224, 0.2239, 0.688], ["O", 0.8247, 0.1445, 0.9623], ["La", 0.6987, 0.7252, 0.6271], ["La", 0.391, 0.4093, 0.8739], ["N", 0.5202, 0.5203, 0.6052], ["La", 0.647, 0.4974, 0.9373], ["O", 0.4937, 0.9596, 0.9639], ["O", 0.2063, 0.6229, 0.655], ["O", 0.6017, 0.5993, 0.8603], ["O", 0.5753, 0.8357, 0.9213]]}, "definitions": "The barrier for holes is the channel's valence edge less the insulator's, and that for electrons is the insulator's conduction edge less the channel's. By our own rule, the glass's valence edge passes over one filled level for every 20 anions, which in oxides usually puts it 0.2 to 0.7 eV under the highest, and with nitrogen can put it further. Its conduction edge passes over up to as many empty levels that are spread over fewer than ten atoms.", "notes_on_the_results": {"caveats": ["Half or more of this design's stacks partly crystallised, so its mean barriers aren't those of a wholly amorphous insulator."]}, "run_times": ["r²SCAN and HSE06 on the channel's crystal (4 atoms): 11 s on 16 vCPUs (Intel Xeon).", "melt, quench and vibrations of the glass with PET-MAD, 6 runs (90 atoms): 1,530 to 3,086 s each on 4 vCPUs (AMD EPYC).", "r²SCAN relaxation of the glass in the DFT code, 6 runs (90 atoms): 169 to 448 s each on 16 vCPUs (AMD EPYC, Intel Xeon).", "levels of the glass in the DFT code, once with HSE06 and twice with dielectric-dependent PBE0, 6 runs (90 atoms): 265 to 980 s each on 16 vCPUs (AMD EPYC, Intel Xeon).", "melt and quench of the insulator on the channel with PET-MAD, 10 runs (274 atoms): 891 to 1,240 s each on 16 vCPUs (Intel Xeon).", "r²SCAN relaxation of the stack in the DFT code, 10 runs (364 atoms): 626 to 1,572 s each on 16 vCPUs (Intel Xeon)."]}